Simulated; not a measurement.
{"formula": "FeIr6Ga", "space_group": "P4/mmm", "property": "magnetocrystalline anisotropy and orbital moments", "method": {"name": "r²SCAN with spin–orbit coupling, in the projected form, by second variation, summed by tetrahedra", "program": "dft", "known_error": "On 20 ferromagnetic metals in our tests, given their measured structures and orders, it had the measured easy direction for 16 and the anisotropy constant within a factor of two for 10, but another order can reverse its sign. r²SCAN has no unique form for spins that can tilt. On 60 random magnets with small cells, in the DFT code but with smearing, older PAW data and coarser k-meshes, the spin–orbit part in its multicollinear form, which we trust less, differed from the projected form's by a median of 21%, and had the other sign for 6. In the projected form, second variation came within 10% of self-consistent runs for 56 of the 58 of those that had both."}, "notes": ["With so heavy an element, second variation can be a third off a self-consistent result.", "The anisotropy is for 0 K, and includes the dipolar energy. We haven't tested the orbital moments against measurements.", "An element's sites are numbered as they come in the structure.", "The remaining notes are on the crystal's structure and ground state.", "r²SCAN puts the magnetic metals Cr, Fe and Co too low in energy beside many of their compounds, so one that has been made can seem unstable, most of all where that element is among its competing phases.", "r²SCAN can give a metal moments that are too large, or that the real one lacks, and can choose the wrong order."], "caution": "The crystal's structure or ground state is in some doubt; see the notes after the results.", "values": {"anisotropy_constant_MJ_per_m3": -14.3, "anisotropy_energy_meV_per_magnetic_atom": -10, "easy_plane_at_right_angles_to": "c", "direction_is_clear_of_the_k_point_error": true, "field_that_turns_it_out_of_the_plane_T": 99, "spin_magnetisation_T": 0.36, "orbital_moments_μB": {"spins along c": {"Fe": 0.092, "Ir1": -0.003, "Ir3": -0.002}, "spins along a": {"Fe": 0.083, "Ir1": -0.004, "Ir3": -0.007}}}, "structure": {"cell": {"a": 3.838, "c": 7.61}, "sites": [["Fe", "1a", 0, 0, 0], ["Ir", "1c", 0.5, 0.5, 0], ["Ir", "1d", 0.5, 0.5, 0.5], ["Ir", "4i", 0, 0.5, 0.2458], ["Ga", "1b", 0, 0, 0.5]], "relaxed_in": "r²SCAN", "starting_structure": "a calculated one from the Alexandria database"}, "ground_state": {"method": "r²SCAN", "program": "dft", "energy_above_hull_meV_per_atom": 96, "magnetic_order": "ferromagnetic", "kind_of_order_is_decided_in_this_method": false}, "notes_on_the_results": {"notes": ["Spin–orbit coupling is added to the collinear state by second variation. In r²SCAN the spin moments within atomic spheres are Fe 3.21, Ir1 0.15, Ir2 −0.04, Ir3 0.10 μB.", "The spins lie in the plane at right angles to c. Along c they cost 10.03 meV per magnetic atom more, so K = −14.34 MJ/m³, to within about 0.96 from the k-points and how they are summed.", "In meV per magnetic atom, the energy along a less that along c is made of −8.64 from spin–orbit coupling in second variation with smearing, −1.35 from removing the smearing and −0.04 from the dipolar fields between the atoms (without a sample's shape). Half the change in each element's spin–orbit energy is Fe +0.67, Ir −8.03, Ga +0.01. That splits what two elements cause together equally between them, and would add up to the first part if second order were exact.", "Orbital moments are means over a site's atoms, projected on orthogonalised (Löwdin) atomic orbitals, in second variation, and positive where parallel to the atom's spin.", "As a magnet it has no easy axis, and so no magnetic hardness.", "The dipolar part is summed over the spin density of the run without spin–orbit coupling. It leaves out each atom's field on itself, taking an atom to be all the points that lie nearest to it.", "In its projected form, r²SCAN sees the spin density only along the direction that is being tested, so a tilt of the spins away from that direction has no exchange field.", "The finest k-mesh has 11,664 points. The directions' energies are summed on it by tetrahedra, which have no smearing but converge more slowly with the k-mesh. The density, the spin and orbital moments and the elements' shares have a Gaussian smearing of 0.1 eV. The PAW data and the cutoff, of 627 eV, are the defaults of the DFT code.", "The remaining notes are on the crystal's structure and ground state.", "The magnetic order is undecided, since the lowest states are too close to rank with confidence."]}, "run_times": {"this_property": ["r²SCAN single point (8 atoms, 432 k-points, spin-polarised): 31 s on 4 vCPUs (Intel Xeon).", "NumPy and SciPy, dipolar sum over the spin density: 8 s on 4 vCPUs (Intel Xeon).", "r²SCAN single point with force-theorem magnetic anisotropy, continued from the converged state, 2 runs (8 atoms, 432 k-points, spin-polarised): 4.2 min (3,456-point k-mesh for the non-self-consistent bands) and 9.2 min (11,664-point k-mesh for the non-self-consistent bands) on 4 vCPUs (Intel Xeon).", "Together these used 56 vCPU-minutes."]}}